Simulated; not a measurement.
{"formula": "Bi3PtO7", "space_group": "C222_1", "property": "electric field gradients and quadrupole couplings", "method": {"name": "r²SCAN", "program": "dft", "known_error": "In our tests on 74 crystals, 83 quadrupole couplings of various elements lay typically 10% from the measured ones, and within 25% four times in five, though small ones can be far off."}, "notes": ["The gradients are for atoms at rest. Vzz is the tensor's principal value of largest size. A coupling is the size of eQVzz/h, for the isotope's tabulated quadrupole moment Q (Stone, IAEA, INDC(NDS)-0833, 2021, and for Bi arXiv:2503.19488). A site's number counts its element's sites in the structure's order. The gradients are calculated with harder PAW data than usual, which can change the gradients at elements other than Bi by about a tenth.", "Spin–orbit coupling is left out, which can move the gradients at and beside Bi and Pt. In our tests it moved some heavy elements' by next to nothing, and Bi's in Bi₂Se₃ by over half."], "caution": "Some of these results are doubtful; see the notes after them.", "structure": {"cell": {"a": 7.78, "b": 10.632, "c": 7.522}, "sites": [["Bi", "4a", 0.024, 0, 0], ["Bi", "8c", 0.2353, 0.2652, 0.755], ["Pt", "4a", 0.4988, 0, 0], ["O", "4b", 0, 0.1359, 0.25], ["O", "4b", 0, 0.5662, 0.25], ["O", "4b", 0, 0.858, 0.25], ["O", "8c", 0.1859, 0.3731, 0.03], ["O", "8c", 0.1977, 0.3782, 0.4722]], "relaxed_in": "r²SCAN", "starting_structure": "a calculated one from the Alexandria database"}, "values": {"sites": {"Bi1": {"Vzz_1e21_V_per_m2": -14.2, "asymmetry": 0.89, "Vzz_axis": "at 21° to its shortest bond (to O)", "isotope": "209Bi", "quadrupole_coupling_size_MHz": 145, "highest_NQR_line_MHz": 22.6}, "Bi2": {"Vzz_1e21_V_per_m2": -12.0, "asymmetry": 0.74, "Vzz_axis": "at 15° to its shortest bond (to O)", "isotope": "209Bi", "quadrupole_coupling_size_MHz": 122, "highest_NQR_line_MHz": 19.4}, "Pt": {"Vzz_1e21_V_per_m2": null}, "O1": {"Vzz_1e21_V_per_m2": 1.85, "asymmetry": 0.4, "isotope": "17O", "quadrupole_coupling_size_MHz": 1.15, "highest_NQR_line_MHz": 0.335}, "O2": {"Vzz_1e21_V_per_m2": 12.0, "asymmetry": 0.63, "isotope": "17O", "quadrupole_coupling_size_MHz": 7.42, "highest_NQR_line_MHz": 2.09}, "O3": {"Vzz_1e21_V_per_m2": -0.99, "asymmetry": 0.81, "isotope": "17O", "quadrupole_coupling_size_MHz": 0.615, "highest_NQR_line_MHz": 0.168}, "O4": {"Vzz_1e21_V_per_m2": 9.78, "asymmetry": 0.98, "isotope": "17O", "quadrupole_coupling_size_MHz": 6.06, "highest_NQR_line_MHz": 1.61}, "O5": {"Vzz_1e21_V_per_m2": 7.71, "asymmetry": 0.63, "isotope": "17O", "quadrupole_coupling_size_MHz": 4.77, "highest_NQR_line_MHz": 1.34}}}, "ground_state": {"method": "r²SCAN", "program": "dft", "energy_above_hull_meV_per_atom": 50, "magnetic_order": "none"}, "notes_on_the_results": {"notes": ["In 10²¹ V/m², Vzz comes out as +18.8 (asymmetry 0.33) at Pt. That isn't given as a value, since it's what is left of large parts that cancel, on which our codes have disagreed.", "By Löwdin's projections, Bi1's p orbital along the axis of Vzz holds 0.54 electrons, and the two across it 0.53 each on average; Bi2's p orbital along the axis of Vzz holds 0.55 electrons, and the two across it 0.53 each on average. These counts move charge from anions to cations, so they compare only between sites with like neighbours, and to about 0.03 electron. In our tests an imbalance of under 0.2 electron followed the gradient poorly.", "At O1, O2, O3, O4 and O5, a coarser mesh of k-points may change the gradient by up to a quarter, or by 0.04 × 10²¹ V/m² where it is small.", "Where the asymmetry is near 1, Vzz's sign and axis say little.", "The remaining notes are on the crystal's structure and ground state.", "The ground state's Fermi level lies about 0.4 eV below a gap of about 0.7 eV, with 2 holes between them for every 22 atoms."]}, "run_times": {"this_property": ["r²SCAN single point with electric field gradients, 2 runs (22 atoms, 800 eV cutoff): 62 s (300 k-points) and 2.2 min (576 k-points) on 16 vCPUs (AMD EPYC).", "r²SCAN single point (22 atoms, 300 k-points): 26 s on 16 vCPUs (AMD EPYC).", "Together these used 59 vCPU-minutes."]}}